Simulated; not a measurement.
{"series": "3.63 guests per nm² at the asymmetric 31° boundary (-5 -3 4)/(-3 2 1) of CuAl2 (θ phase)", "what_changes": "the guest", "about": "These values are gathered from the members' own records, and the series may have further members that aren't given here. A pair of members is compared in the methods that have both. The methods disagree on it if two put it in opposite orders, each by more than any stated margin, and it's otherwise too close to tell if one is within that margin. Signs are counted likewise. A percentage is null where the mean size is within the margin. Agreement between methods doesn't show that they're right.", "quantities": [{"quantity": "the added specific resistance at 300 K, in fΩ m²", "methods_and_checks": ["Plane-wave DFT, of one flat boundary in a small repeat, which r²SCAN relaxed from learned potentials' proposals. Clean, it has about 1.0 fΩ m² in r²SCAN. A resistance is from the Landauer transmission, and leaves out the perfect crystals' ballistic one. We found no usable measurement of what a known amount of an impurity adds to a boundary's resistance. On elemental metals' clean boundaries this method missed its lab check, as in earlier studies, since real polycrystals resisted up to several times as much. These energies haven't been compared with measurements."], "members": [{"member": "C", "note": "The host has changed its form, which the added resistance includes. With the guests taken out again, r²SCAN relaxes it to 0.85 eV a repeat above the clean form, where it has 1.03 fΩ m² against the clean form's 0.999. Fewer than two of the independent searches ended on a form that r²SCAN puts within 0.03 J/m² of this one, so a lower one may well exist. ", "r²SCAN": 0.234, "PBEsol": 0.225, "LAK": 0.238}, {"member": "Cl", "note": "The host has changed its form, which the added resistance includes. With the guests taken out again, r²SCAN relaxes it to 3.30 eV a repeat above the clean form, where it has 1.45 fΩ m² against the clean form's 0.999. ", "r²SCAN": 0.631, "PBEsol": 0.588, "LAK": 0.665}, {"member": "Cu in place of Al", "note": "The added resistance includes any change of the host's own form, which wasn't told apart from the guests' effect. ", "r²SCAN": 0.124, "PBEsol": 0.118, "LAK": 0.129}, {"member": "F", "note": "The host has changed its form, which the added resistance includes. With the guests taken out again, r²SCAN relaxes it to 1.22 eV a repeat above the clean form, where it has 1.14 fΩ m² against the clean form's 0.999. Atoms in the middle between the two boundaries lie up to 0.2 Å from the crystal's sites, so the junction is strained where it meets the perfect crystals, and a longer cell may give other values. In r²SCAN, PBEsol and LAK: a crystal's potential in the slab strays from its bulk's by over 0.15 eV somewhere, so the slab may be too short.", "r²SCAN": 0.328, "PBEsol": 0.314, "LAK": 0.337}, {"member": "H", "r²SCAN": 0.184, "PBEsol": 0.167, "LAK": 0.193}, {"member": "N", "note": "The host has changed its form, which the added resistance includes. With the guests taken out again, r²SCAN relaxes it to 0.47 eV a repeat above the clean form, where it has 0.976 fΩ m² against the clean form's 0.999. ", "r²SCAN": 0.275, "PBEsol": 0.27, "LAK": 0.278}, {"member": "O", "note": "The host has changed its form, which the added resistance includes. With the guests taken out again, r²SCAN relaxes it to 0.82 eV a repeat above the clean form, where it has 1.08 fΩ m² against the clean form's 0.999. ", "r²SCAN": 0.402, "PBEsol": 0.377, "LAK": 0.413}, {"member": "S", "note": "The host has changed its form, which the added resistance includes. With the guests taken out again, r²SCAN relaxes it to 2.61 eV a repeat above the clean form, where it has 1.21 fΩ m² against the clean form's 0.999. Fewer than two of the independent searches ended on a form that r²SCAN puts within 0.03 J/m² of this one, so a lower one may well exist. ", "r²SCAN": 0.522, "PBEsol": 0.483, "LAK": 0.554}], "agreement": {"margin": 0.02, "all methods": {"on_each_member's_sign": {"agree": 8, "disagree": 0}, "on_each_pair's_order": {"agree": 28, "disagree": 0}}, "PBEsol against r²SCAN": {"on_each_member's_sign": {"agree": 8, "disagree": 0}, "on_each_pair's_order": {"agree": 28, "disagree": 0}, "mean_difference": -0.0198, "mean_absolute_difference_as_percent_of_the_mean_size": 5.9, "mean_absolute_difference_in_changes_between_members_as_percent_of_their_mean_size": 8.3}, "LAK against r²SCAN": {"on_each_member's_sign": {"agree": 8, "disagree": 0}, "on_each_pair's_order": {"agree": 28, "disagree": 0}, "mean_difference": 0.0134, "mean_absolute_difference_as_percent_of_the_mean_size": 4.0, "mean_absolute_difference_in_changes_between_members_as_percent_of_their_mean_size": 6.5}}}, {"quantity": "the segregation energy from the bulk, in eV for each guest, which favours the boundary if negative", "methods_and_checks": ["Plane-wave DFT, of one flat boundary in a small repeat, which r²SCAN relaxed from learned potentials' proposals. Clean, it has about 1.0 fΩ m² in r²SCAN. A resistance is from the Landauer transmission, and leaves out the perfect crystals' ballistic one. We found no usable measurement of what a known amount of an impurity adds to a boundary's resistance. On elemental metals' clean boundaries this method missed its lab check, as in earlier studies, since real polycrystals resisted up to several times as much. These energies haven't been compared with measurements."], "members": [{"member": "C", "note": "The host has changed its form, which the added resistance includes. With the guests taken out again, r²SCAN relaxes it to 0.85 eV a repeat above the clean form, where it has 1.03 fΩ m² against the clean form's 0.999. Fewer than two of the independent searches ended on a form that r²SCAN puts within 0.03 J/m² of this one, so a lower one may well exist. ", "r²SCAN": -0.66, "PBEsol": -0.6, "RPBE": -0.53}, {"member": "Cl", "note": "The host has changed its form, which the added resistance includes. With the guests taken out again, r²SCAN relaxes it to 3.30 eV a repeat above the clean form, where it has 1.45 fΩ m² against the clean form's 0.999. ", "r²SCAN": -2.02, "PBEsol": -1.72, "RPBE": -1.78}, {"member": "Cu in place of Al", "note": "The added resistance includes any change of the host's own form, which wasn't told apart from the guests' effect. ", "r²SCAN": -0.65, "PBEsol": -0.61, "RPBE": -0.56}, {"member": "F", "note": "The host has changed its form, which the added resistance includes. With the guests taken out again, r²SCAN relaxes it to 1.22 eV a repeat above the clean form, where it has 1.14 fΩ m² against the clean form's 0.999. Atoms in the middle between the two boundaries lie up to 0.2 Å from the crystal's sites, so the junction is strained where it meets the perfect crystals, and a longer cell may give other values. In r²SCAN, PBEsol and LAK: a crystal's potential in the slab strays from its bulk's by over 0.15 eV somewhere, so the slab may be too short.", "r²SCAN": -0.71, "PBEsol": -0.54, "RPBE": -0.63}, {"member": "H", "r²SCAN": -0.19, "PBEsol": -0.17, "RPBE": -0.12}, {"member": "N", "note": "The host has changed its form, which the added resistance includes. With the guests taken out again, r²SCAN relaxes it to 0.47 eV a repeat above the clean form, where it has 0.976 fΩ m² against the clean form's 0.999. ", "r²SCAN": -0.35, "PBEsol": -0.27, "RPBE": -0.3}, {"member": "O", "note": "The host has changed its form, which the added resistance includes. With the guests taken out again, r²SCAN relaxes it to 0.82 eV a repeat above the clean form, where it has 1.08 fΩ m² against the clean form's 0.999. ", "r²SCAN": -0.35, "PBEsol": -0.23, "RPBE": -0.32}, {"member": "S", "note": "The host has changed its form, which the added resistance includes. With the guests taken out again, r²SCAN relaxes it to 2.61 eV a repeat above the clean form, where it has 1.21 fΩ m² against the clean form's 0.999. Fewer than two of the independent searches ended on a form that r²SCAN puts within 0.03 J/m² of this one, so a lower one may well exist. ", "r²SCAN": -1.27, "PBEsol": -1.1, "RPBE": -1.02}], "agreement": {"margin": 0.1, "all methods": {"on_each_member's_sign": {"agree": 8, "disagree": 0}, "on_each_pair's_order": {"agree": 22, "disagree": 0, "too_close_to_tell": 6}}, "PBEsol against r²SCAN": {"on_each_member's_sign": {"agree": 8, "disagree": 0}, "on_each_pair's_order": {"agree": 22, "disagree": 0, "too_close_to_tell": 6}, "mean_difference": 0.12, "mean_absolute_difference_as_percent_of_the_mean_size": 15.5, "mean_absolute_difference_in_changes_between_members_as_percent_of_their_mean_size": 16.1}, "RPBE against r²SCAN": {"on_each_member's_sign": {"agree": 8, "disagree": 0}, "on_each_pair's_order": {"agree": 24, "disagree": 0, "too_close_to_tell": 4}, "mean_difference": 0.117, "mean_absolute_difference_as_percent_of_the_mean_size": 15.2, "mean_absolute_difference_in_changes_between_members_as_percent_of_their_mean_size": 14.5}}}]}